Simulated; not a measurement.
{"material": "ZrRu on 4H-SiC(000-1)", "family": "contacts to silicon carbide", "design": {"semiconductor": "4H-SiC", "face": "(000-1)", "contact": "ZrRu"}, "name": "ZrRu on 4H-SiC(000-1)", "semiconductor": "4H-SiC", "semiconductor_face": "(000-1)", "contact": "ZrRu", "contact_structure": "relaxed from COD 1539013", "contact_space_group": "Pm-3m", "spin": "none, so any magnetic order is left out", "terminating_element": null, "segregated_element": null, "method": "Periodic cells of alternating semiconductor and contact, each with two interfaces and its own orientation of the contact, which takes the strain. The learned potential PET-MAD chose each cell's endings and arrangement. Our DFT code then relaxed all but the semiconductor's middle in r²SCAN (PAW, 480 eV). A barrier joins r²SCAN's Fermi level to the bulk's HSE06 band edges through the electrostatic potential in that middle, with spin–orbit coupling in the valence edge. It is the named face's, and the interface energy is the mean of that face's and the opposite one's. The interface energy is against the bulk semiconductor and the strained contact, whose strain energy is the learned potential's, at the chemical potentials given, which are in the middle of any range that is left free, and against the pure element for any added atoms. That with no reservoir has each cell at the potentials that favour it least, of those that the two crystals allow. A relaxation has settled once its forces are under 0.12 eV/Å and the next step promises under 0.03 eV, or once they are under 0.35 eV/Å and two steps have gained under 0.03 eV.", "check_against_measurements": {"summary": "This method failed its comparison with measurements on such contacts. Against 8 published barriers of cleanly laid or reacted contacts on bare 6H-SiC, it was 0.39 eV off (root mean square), and 0.18 eV too high on average. Seven more, on oxygen-covered 3C-SiC, were 0.71 eV too low. Over all 15, the difference between two contacts was 0.51 eV off, which is worse than the 0.41 eV of predicting none, and had the right sign in only 12 of 23 pairs that differ by 0.2 eV or more. Most compounds, and interface energies, are unchecked. The calculated gaps are 0.11 to 0.14 eV under the measured ones in Hara's thesis (Kyoto University). So these values are this method's, and aren't known to be a real contact's.", "properties": {}}, "notes": ["on this polar face the barrier is rough, as the potential's slope in the semiconductor's middle is followed in a straight line to the face", "every interface is clean and at 0 K; the search lets the outer 3 to 4 Å of each crystal mix, which for a reactive metal can take up most or all of the contact, as that may be only 11 Å thick", "the search is short and can miss the lowest arrangement, and the barriers have no image lowering or band bending", "the k-mesh is shifted to leave out the zone's centre, so states at a band's very edge aren't sampled; a negative barrier means that the Fermi level lies in the band, and its size is rough", "VASP supplied the band edges' small steps from the k-mesh to the true extrema, and the spin–orbit shift", "the search could add or remove outer atoms, so the element that meets the contact needn't be the one that usually ends this face"], "electron_barrier_eV": 1.77, "hole_barrier_eV": 1.37, "hse06_band_gap_eV": 3.14, "interface_energy_J_per_m2": 2.17, "interface_energy_with_no_reservoir_J_per_m2": 2.54, "values_are": "means over the cells", "cells_without_a_result": 0, "barrier_standard_error_eV": 0.55, "barrier_standard_error_is": "from these cells' scatter", "chemical_potentials_against_the_elements_eV": {"Si": -0.36, "C": -0.36, "Zr": -0.73, "Ru": -0.73}, "cells": [{"contact_face": "(111)", "contact_strains_percent": [1.9, 1.9], "area_angstrom2": 57.4, "formula": "C56Ru19Si64Zr19", "electron_barrier_eV": 1.22, "hole_barrier_eV": 1.92, "interface_energy_J_per_m2": 2.04, "rough_electron_barrier_at_the_opposite_face_eV": 1.11, "k_mesh": [4, 4, 1], "largest_force_eV_per_angstrom": 0.158, "relaxation_settled": true, "thickest_mixed_layer_angstrom": 0.8, "contact_atoms": 38, "contact_atoms_over_3.6_angstrom_from_the_semiconductors": 22, "structure_from_the_learned_potential": {"lattice_angstrom": [[6.152, 5.327, 0.0], [-7.689, 2.664, 0.0], [0.506, 2.655, 34.449]], "species": ["Zr", "Zr", "Zr", "Ru", "Ru", "Ru", "Zr", "Zr", "Zr", "Si", "Ru", "Si", "Si", "Si", "Si", "Si", "Si", "Si", "C", "C", "C", "C", "C", "C", "C", "Si", "Si", "Si", "Si", "Si", "Si", "Si", "C", "C", "C", "C", "C", "C", "C", "Si", "Si", "Si", "Si", "Si", "Si", "Si", "C", "C", "C", "C", "C", "C", "C", "Si", "Si", "Si", "Si", "Si", "Si", "Si", "C", "C", "C", "C", "C", "C", "C", "Si", "Si", "Si", "Si", "Si", "Si", "Si", "C", "C", "C", "C", "C", "C", "C", "Si", "Si", "Si", "Si", "Si", "Si", "Si", "C", "C", "C", "C", "C", "C", "C", "Si", "Si", "Si", "Si", "Si", "Si", "Si", "C", "C", "C", "C", "C", "C", "C", "Si", "Si", "Si", "Si", "Si", "Si", "Si", "C", "C", "C", "C", "C", "C", "C", "Si", "Si", "Si", "Si", "Si", "Si", "Zr", "Si", "Ru", "Ru", "Ru", "Zr", "Zr", "Zr", "Ru", "Ru", "Ru", "Zr", "Zr", "Zr", "Ru", "Ru", "Ru", "Zr", "Zr", "Zr", "Ru", "Ru", "Ru", "Zr", "Zr", "Zr", "Ru", "Ru", "Ru"], "cartesian_positions_angstrom": [[-3.074, 5.331, -14.936], [0.008, 1.78, -14.71], [1.543, 6.222, -14.605], [2.175, 3.553, -13.681], [-2.613, 2.775, -13.675], [-1.091, 7.001, -13.676], [4.221, 5.545, -12.775], [-0.381, 4.239, -12.781], [-5.368, 3.549, -12.771], [-3.07, 5.332, -12.473], [1.539, 6.218, -11.998], [-1.596, 2.662, -10.538], [-1.502, 7.944, -10.537], [1.567, 2.72, -10.536], [-0.002, 5.394, -10.299], [-4.555, 2.638, -10.297], [3.024, 5.296, -10.298], [-3.075, 5.331, -10.238], [-0.02, 3.551, -9.886], [-6.142, 3.575, -9.885], [-1.523, 0.873, -9.884], [3.049, 3.539, -9.706], [-3.046, 3.538, -9.707], [-1.536, 6.251, -9.707], [1.539, 6.219, -9.644], [-0.011, 3.553, -7.925], [-1.53, 0.882, -7.926], [-6.147, 3.565, -7.926], [3.057, 3.547, -7.838], [-3.06, 3.541, -7.838], [-1.533, 6.238, -7.838], [1.538, 6.217, -7.796], [-0.0, 1.779, -7.31], [-1.526, 4.446, -7.256], [-4.616, 4.429, -7.256], [4.605, 4.45, -7.256], [1.515, 4.429, -7.244], [0.001, 7.132, -7.245], [-3.053, 1.764, -7.245], [0.0, 1.778, -5.374], [1.527, 4.434, -5.345], [-4.617, 4.437, -5.352], [4.611, 4.447, -5.352], [-3.064, 1.773, -5.346], [-1.532, 4.441, -5.352], [-0.001, 7.118, -5.346], [-6.156, 3.56, -4.725], [3.074, 3.552, -4.728], [-3.074, 3.553, -4.727], [-1.538, 6.218, -4.728], [-1.53, 0.89, -4.725], [-0.004, 3.546, -4.725], [1.538, 6.217, -4.727], [-6.152, 3.552, -2.832], [3.076, 3.552, -2.832], [-3.076, 3.552, -2.832], [-1.538, 6.215, -2.832], [-1.538, 0.888, -2.832], [0.0, 3.552, -2.832], [1.538, 6.215, -2.832], [-4.614, 2.664, -2.209], [-3.076, 5.327, -2.209], [-1.538, 2.664, -2.209], [0.0, 5.327, -2.209], [0.0, 0.0, -2.209], [1.538, 2.664, -2.209], [3.076, 5.327, -2.209], [-4.614, 2.664, -0.315], [-3.076, 5.327, -0.315], [-1.538, 2.664, -0.315], [0.0, 5.327, -0.315], [0.0, 0.0, -0.315], [1.538, 2.664, -0.315], [3.076, 5.327, -0.315], [-6.152, 3.552, 0.315], [3.076, 3.552, 0.315], [-3.076, 3.552, 0.315], [-1.538, 6.215, 0.315], [-1.538, 0.888, 0.315], [0.0, 3.552, 0.315], [1.538, 6.215, 0.315], [-6.152, 3.552, 2.203], [3.076, 3.552, 2.203], [-3.076, 3.552, 2.203], [-1.538, 6.215, 2.203], [-1.538, 0.888, 2.203], [0.0, 3.552, 2.203], [1.538, 6.215, 2.203], [0.0, 1.776, 2.826], [1.538, 4.44, 2.826], [-4.614, 4.44, 2.826], [4.614, 4.44, 2.826], [-3.076, 1.776, 2.826], [-1.538, 4.44, 2.826], [0.0, 7.103, 2.826], [-0.007, 1.776, 4.725], [1.534, 4.429, 4.721], [-4.604, 4.44, 4.72], [4.607, 4.447, 4.721], [-3.072, 1.78, 4.725], [-1.536, 4.433, 4.725], [-0.0, 7.102, 4.702], [-6.146, 3.551, 5.327], [3.076, 3.55, 5.368], [-3.072, 3.554, 5.38], [-1.542, 6.219, 5.328], [-1.544, 0.889, 5.381], [-0.0, 3.545, 5.38], [1.535, 6.208, 5.328], [-6.135, 3.54, 7.191], [-1.539, 6.232, 7.193], [1.521, 6.203, 7.192], [3.076, 3.549, 7.259], [-3.051, 3.537, 7.29], [-0.023, 3.533, 7.29], [-1.541, 0.913, 7.291], [-4.612, 2.639, 7.829], [-7.672, 2.674, 7.83], [-0.021, 5.334, 7.831], [1.56, 2.636, 7.867], [-3.066, 5.356, 7.869], [3.043, 5.317, 7.869], [-1.538, 2.661, 7.954], [-4.762, 2.35, 9.693], [-0.198, 5.608, 9.694], [-7.343, 2.693, 9.694], [1.459, 2.381, 9.726], [-2.786, 5.397, 9.727], [2.866, 5.535, 9.728], [-1.531, 2.661, 10.292], [3.08, 3.547, 11.118], [0.781, 4.266, 11.326], [-4.08, 3.859, 11.329], [4.847, 5.179, 11.329], [0.99, 1.624, 12.288], [-1.901, 5.361, 12.289], [2.46, 6.323, 12.288], [-1.533, 2.66, 13.077], [0.0, 7.097, 13.249], [3.076, 3.548, 13.362], [5.092, 5.314, 14.181], [0.546, 4.409, 14.187], [-4.089, 3.587, 14.195], [-2.03, 5.313, 15.068], [1.014, 1.762, 15.068], [2.558, 6.23, 15.066], [-1.534, 2.662, 16.024], [0.001, 7.1, 16.029], [3.078, 3.552, 16.108], [5.126, 5.326, 16.914], [0.512, 4.433, 16.988], [-4.1, 3.548, 16.976], [-2.052, 5.283, 17.95], [1.054, 1.777, 17.95], [2.536, 6.254, 17.952], [-1.522, 2.696, 18.877], [0.021, 7.065, 18.884], [3.03, 3.54, 18.895]]}, "structure_relaxed_in_r2scan": {"lattice_angstrom": [[6.152, 5.327, 0.0], [-7.689, 2.664, 0.0], [0.505, 2.603, 34.437]], "species": ["Zr", "Zr", "Zr", "Ru", "Ru", "Ru", "Zr", "Zr", "Zr", "Si", "Ru", "Si", "Si", "Si", "Si", "Si", "Si", "Si", "C", "C", "C", "C", "C", "C", "C", "Si", "Si", "Si", "Si", "Si", "Si", "Si", "C", "C", "C", "C", "C", "C", "C", "Si", "Si", "Si", "Si", "Si", "Si", "Si", "C", "C", "C", "C", "C", "C", "C", "Si", "Si", "Si", "Si", "Si", "Si", "Si", "C", "C", "C", "C", "C", "C", "C", "Si", "Si", "Si", "Si", "Si", "Si", "Si", "C", "C", "C", "C", "C", "C", "C", "Si", "Si", "Si", "Si", "Si", "Si", "Si", "C", "C", "C", "C", "C", "C", "C", "Si", "Si", "Si", "Si", "Si", "Si", "Si", "C", "C", "C", "C", "C", "C", "C", "Si", "Si", "Si", "Si", "Si", "Si", "Si", "C", "C", "C", "C", "C", "C", "C", "Si", "Si", "Si", "Si", "Si", "Si", "Zr", "Si", "Ru", "Ru", "Ru", "Zr", "Zr", "Zr", "Ru", "Ru", "Ru", "Zr", "Zr", "Zr", "Ru", "Ru", "Ru", "Zr", "Zr", "Zr", "Ru", "Ru", "Ru", "Zr", "Zr", "Zr", "Ru", "Ru", "Ru"], "cartesian_positions_angstrom": [[-3.086, 5.32, -14.971], [0.016, 1.81, -14.843], [1.546, 6.247, -14.689], [2.111, 3.571, -13.822], [-2.563, 2.753, -13.837], [-1.065, 7.113, -13.751], [4.281, 5.697, -12.761], [-0.333, 4.162, -12.79], [-5.408, 3.597, -12.806], [-2.954, 5.48, -12.506], [1.531, 6.237, -12.21], [-1.579, 2.672, -10.51], [-1.522, 7.942, -10.507], [1.563, 2.686, -10.506], [0.038, 5.414, -10.352], [-4.56, 2.58, -10.351], [2.97, 5.311, -10.361], [-3.071, 5.335, -10.271], [-0.004, 3.556, -9.878], [-6.143, 3.544, -9.872], [-1.548, 0.874, -9.891], [3.049, 3.547, -9.726], [-3.065, 3.533, -9.735], [-1.523, 6.238, -9.712], [1.536, 6.213, -9.568], [-0.007, 3.556, -7.926], [-1.54, 0.877, -7.93], [-6.146, 3.554, -7.923], [3.056, 3.553, -7.856], [-3.067, 3.538, -7.859], [-1.526, 6.233, -7.848], [1.539, 6.216, -7.76], [-0.004, 1.775, -7.308], [-1.531, 4.442, -7.255], [-4.616, 4.433, -7.259], [4.607, 4.444, -7.254], [1.518, 4.424, -7.223], [-0.002, 7.128, -7.219], [-3.051, 1.77, -7.227], [-0.001, 1.777, -5.378], [1.53, 4.429, -5.34], [-4.616, 4.436, -5.36], [4.611, 4.446, -5.356], [-3.061, 1.775, -5.342], [-1.533, 4.44, -5.356], [-0.004, 7.12, -5.339], [-6.156, 3.562, -4.72], [3.077, 3.549, -4.723], [-3.075, 3.554, -4.723], [-1.538, 6.217, -4.723], [-1.529, 0.889, -4.721], [-0.004, 3.545, -4.721], [1.538, 6.216, -4.722], [-6.152, 3.552, -2.832], [3.076, 3.552, -2.832], [-3.076, 3.552, -2.832], [-1.538, 6.215, -2.832], [-1.538, 0.888, -2.832], [0.0, 3.552, -2.832], [1.538, 6.215, -2.832], [-4.614, 2.664, -2.209], [-3.076, 5.327, -2.209], [-1.538, 2.664, -2.209], [0.0, 5.327, -2.209], [0.0, 0.0, -2.209], [1.538, 2.664, -2.209], [3.076, 5.327, -2.209], [-4.614, 2.664, -0.315], [-3.076, 5.327, -0.315], [-1.538, 2.664, -0.315], [0.0, 5.327, -0.315], [0.0, 0.0, -0.315], [1.538, 2.664, -0.315], [3.076, 5.327, -0.315], [-6.152, 3.552, 0.315], [3.076, 3.552, 0.315], [-3.076, 3.552, 0.315], [-1.538, 6.215, 0.315], [-1.538, 0.888, 0.315], [0.0, 3.552, 0.315], [1.538, 6.215, 0.315], [-6.152, 3.552, 2.203], [3.076, 3.552, 2.203], [-3.076, 3.552, 2.203], [-1.538, 6.215, 2.203], [-1.538, 0.888, 2.203], [0.0, 3.552, 2.203], [1.538, 6.215, 2.203], [0.0, 1.776, 2.826], [1.538, 4.44, 2.826], [-4.614, 4.44, 2.826], [4.614, 4.44, 2.826], [-3.076, 1.776, 2.826], [-1.538, 4.44, 2.826], [0.0, 7.103, 2.826], [-0.004, 1.776, 4.728], [1.533, 4.428, 4.724], [-4.603, 4.442, 4.724], [4.606, 4.447, 4.724], [-3.072, 1.778, 4.728], [-1.539, 4.434, 4.728], [-0.0, 7.102, 4.705], [-6.144, 3.55, 5.325], [3.075, 3.551, 5.365], [-3.074, 3.552, 5.378], [-1.542, 6.221, 5.327], [-1.542, 0.889, 5.377], [-0.002, 3.546, 5.377], [1.535, 6.208, 5.327], [-6.136, 3.54, 7.194], [-1.536, 6.232, 7.196], [1.523, 6.208, 7.197], [3.076, 3.55, 7.263], [-3.052, 3.538, 7.296], [-0.025, 3.538, 7.294], [-1.538, 0.915, 7.295], [-4.616, 2.639, 7.838], [-7.667, 2.674, 7.836], [-0.019, 5.342, 7.834], [1.556, 2.635, 7.861], [-3.062, 5.355, 7.866], [3.045, 5.322, 7.867], [-1.538, 2.663, 7.953], [-4.759, 2.344, 9.713], [-0.184, 5.606, 9.707], [-7.359, 2.722, 9.708], [1.432, 2.412, 9.717], [-2.817, 5.384, 9.728], [2.914, 5.518, 9.73], [-1.553, 2.669, 10.307], [3.07, 3.526, 11.101], [0.822, 4.246, 11.278], [-4.103, 3.878, 11.32], [4.837, 5.104, 11.296], [0.939, 1.604, 12.276], [-1.874, 5.345, 12.279], [2.46, 6.354, 12.273], [-1.542, 2.655, 13.117], [0.017, 7.119, 13.271], [3.075, 3.546, 13.352], [5.094, 5.306, 14.13], [0.548, 4.424, 14.139], [-4.104, 3.578, 14.149], [-2.023, 5.312, 15.045], [1.015, 1.758, 15.049], [2.564, 6.224, 15.042], [-1.532, 2.652, 15.958], [0.002, 7.089, 15.991], [3.073, 3.532, 16.05], [5.129, 5.317, 16.858], [0.523, 4.418, 16.903], [-4.105, 3.538, 16.912], [-2.05, 5.254, 17.827], [1.038, 1.742, 17.85], [2.555, 6.235, 17.835], [-1.516, 2.662, 18.797], [0.023, 7.052, 18.789], [3.043, 3.513, 18.803]]}}, {"contact_face": "(111)", "contact_strains_percent": [0.1, 0.1], "area_angstrom2": 73.7, "formula": "C68Ru24Si67Zr28", "electron_barrier_eV": 2.32, "hole_barrier_eV": 0.81, "interface_energy_J_per_m2": 2.3, "rough_electron_barrier_at_the_opposite_face_eV": 1.01, "k_mesh": [4, 4, 1], "largest_force_eV_per_angstrom": 0.118, "relaxation_settled": true, "thickest_mixed_layer_angstrom": 0.2, "contact_atoms": 52, "contact_atoms_over_3.6_angstrom_from_the_semiconductors": 31, "structure_from_the_learned_potential": {"lattice_angstrom": [[9.227, 0.0, 0.0], [4.614, 7.991, 0.0], [-1.496, -2.006, 31.845]], "species": ["Ru", "Ru", "Ru", "Ru", "Zr", "Zr", "Zr", "Zr", "Ru", "Ru", "Ru", "Ru", "Zr", "Zr", "Zr", "C", "C", "C", "C", "Zr", "C", "Si", "Si", "C", "Si", "Si", "Si", "Si", "C", "C", "C", "C", "C", "C", "C", "C", "Si", "Si", "Si", "Si", "Si", "Si", "Si", "Si", "Si", "Si", "Si", "Si", "C", "C", "C", "C", "C", "C", "C", "C", "C", "Si", "Si", "Si", "Si", "Si", "Si", "Si", "Si", "Si", "C", "C", "C", "C", "C", "C", "C", "C", "C", "Si", "Si", "Si", "Si", "Si", "Si", "Si", "Si", "Si", "C", "C", "C", "C", "C", "C", "C", "C", "C", "Si", "Si", "Si", "Si", "Si", "Si", "Si", "Si", "Si", "C", "C", "C", "C", "C", "C", "C", "C", "C", "Si", "Si", "Si", "Si", "Si", "Si", "Si", "Si", "Si", "C", "C", "C", "C", "C", "C", "C", "C", "C", "Si", "Si", "Si", "Si", "Si", "Si", "Si", "Si", "Si", "C", "C", "C", "C", "C", "C", "C", "C", "C", "Si", "Si", "Si", "Zr", "Si", "Zr", "Zr", "Zr", "Ru", "Ru", "Ru", "Ru", "Zr", "Zr", "Zr", "Zr", "Ru", "Ru", "Ru", "Ru", "Zr", "Zr", "Zr", "Zr", "Ru", "Ru", "Ru", "Ru", "Zr", "Zr", "Zr", "Zr", "Ru", "Ru", "Ru", "Ru", "Zr", "Zr", "Zr", "Zr"], "cartesian_positions_angstrom": [[8.451, 4.973, -12.924], [3.773, 5.017, -12.895], [6.089, 1.02, -12.878], [1.493, 0.954, -12.865], [6.088, 3.665, -12.064], [10.682, 3.717, -11.872], [8.483, 7.627, -11.805], [12.997, 7.632, -11.704], [6.228, 6.165, -11.118], [3.722, 2.368, -11.159], [8.418, 2.322, -11.066], [10.71, 6.372, -10.978], [3.767, 4.93, -10.15], [6.085, 1.248, -10.069], [8.406, 4.944, -10.07], [6.569, 3.525, -9.902], [4.8, 6.894, -9.77], [3.937, 0.757, -9.758], [2.232, 3.188, -9.686], [1.531, 0.877, -10.14], [9.963, 3.172, -9.665], [6.224, 3.55, -8.052], [4.668, 6.394, -7.964], [4.605, 4.462, -7.533], [10.769, 6.24, -8.073], [4.423, 0.841, -7.924], [2.949, 3.485, -7.879], [9.356, 3.469, -7.84], [6.091, 1.763, -7.406], [7.753, 4.399, -7.345], [9.238, 7.105, -7.26], [12.304, 7.109, -7.278], [9.193, 1.756, -7.15], [3.071, 1.806, -7.11], [6.183, 7.058, -7.119], [10.774, 4.48, -7.204], [7.722, 0.874, -7.905], [7.685, 6.254, -7.861], [1.544, 0.863, -7.566], [6.134, 1.766, -5.432], [7.712, 4.435, -5.396], [9.24, 7.099, -5.362], [9.206, 1.774, -5.284], [10.77, 4.469, -5.338], [12.292, 7.102, -5.378], [3.087, 1.791, -5.269], [4.606, 4.451, -5.45], [6.161, 7.077, -5.274], [7.662, 0.886, -4.734], [9.233, 3.56, -4.719], [10.768, 6.227, -4.716], [1.536, 0.883, -4.691], [3.09, 3.578, -4.731], [4.599, 6.201, -4.743], [4.624, 0.884, -4.726], [6.147, 3.555, -4.814], [7.71, 6.197, -4.718], [7.69, 0.888, -2.832], [9.227, 3.552, -2.832], [10.765, 6.215, -2.832], [1.538, 0.888, -2.832], [3.076, 3.552, -2.832], [4.614, 6.215, -2.832], [4.614, 0.888, -2.832], [6.152, 3.552, -2.832], [7.69, 6.215, -2.832], [0.0, 0.0, -2.209], [1.538, 2.664, -2.209], [3.076, 5.327, -2.209], [3.076, 0.0, -2.209], [4.614, 2.664, -2.209], [6.152, 5.327, -2.209], [6.152, 0.0, -2.209], [7.69, 2.664, -2.209], [9.227, 5.327, -2.209], [0.0, 0.0, -0.315], [1.538, 2.664, -0.315], [3.076, 5.327, -0.315], [3.076, 0.0, -0.315], [4.614, 2.664, -0.315], [6.152, 5.327, -0.315], [6.152, 0.0, -0.315], [7.69, 2.664, -0.315], [9.227, 5.327, -0.315], [7.69, 0.888, 0.315], [9.227, 3.552, 0.315], [10.765, 6.215, 0.315], [1.538, 0.888, 0.315], [3.076, 3.552, 0.315], [4.614, 6.215, 0.315], [4.614, 0.888, 0.315], [6.152, 3.552, 0.315], [7.69, 6.215, 0.315], [7.69, 0.888, 2.203], [9.227, 3.552, 2.203], [10.765, 6.215, 2.203], [1.538, 0.888, 2.203], [3.076, 3.552, 2.203], [4.614, 6.215, 2.203], [4.614, 0.888, 2.203], [6.152, 3.552, 2.203], [7.69, 6.215, 2.203], [6.152, 1.776, 2.826], [7.69, 4.44, 2.826], [9.227, 7.103, 2.826], [9.227, 1.776, 2.826], [10.765, 4.44, 2.826], [12.303, 7.103, 2.826], [3.076, 1.776, 2.826], [4.614, 4.44, 2.826], [6.152, 7.103, 2.826], [6.167, 1.767, 4.716], [7.704, 4.44, 4.729], [9.227, 7.098, 4.72], [9.227, 1.77, 4.769], [10.75, 4.44, 4.729], [12.294, 7.113, 4.732], [3.06, 1.767, 4.716], [4.613, 4.438, 4.705], [6.161, 7.113, 4.732], [7.683, 0.883, 5.405], [9.227, 3.555, 5.404], [10.753, 6.216, 5.373], [1.544, 0.883, 5.405], [3.064, 3.547, 5.302], [4.613, 6.222, 5.308], [4.614, 0.885, 5.305], [6.162, 3.547, 5.302], [7.701, 6.216, 5.373], [4.613, 6.248, 7.175], [6.192, 3.53, 7.169], [3.035, 3.53, 7.17], [4.613, 0.891, 7.174], [7.699, 6.243, 7.286], [10.756, 6.242, 7.285], [9.227, 3.518, 7.35], [1.558, 0.877, 7.369], [7.67, 0.876, 7.368], [4.613, 2.683, 7.701], [6.141, 5.316, 7.738], [3.086, 5.317, 7.737], [1.563, 2.669, 7.926], [7.664, 2.669, 7.926], [6.093, 0.005, 7.921], [4.614, 7.956, 7.924], [3.135, 0.006, 7.92], [9.227, 5.339, 7.972], [4.615, 2.942, 9.535], [5.869, 5.091, 9.553], [3.36, 5.092, 9.553], [9.236, 7.703, 9.749], [9.227, 5.044, 9.914], [4.613, 7.476, 10.206], [7.34, 2.784, 10.252], [1.887, 2.789, 10.252], [7.112, 5.674, 11.386], [11.339, 5.676, 11.383], [4.614, 1.673, 11.466], [9.227, 1.603, 11.636], [4.614, 4.355, 12.102], [6.837, 0.274, 12.305], [2.392, 0.272, 12.304], [9.227, 4.275, 12.45], [4.61, 6.917, 13.202], [6.898, 2.993, 13.264], [2.327, 2.994, 13.259], [9.225, 6.987, 13.307], [9.23, 1.586, 14.26], [11.556, 5.638, 14.18], [4.616, 1.697, 14.212], [6.897, 5.635, 14.186], [2.298, 0.299, 15.132], [4.612, 4.325, 15.117], [6.925, 0.3, 15.14], [9.23, 4.312, 15.191], [6.926, 2.985, 16.1], [9.23, 6.985, 16.087], [2.31, 2.999, 16.092], [4.601, 6.933, 16.096], [9.226, 1.631, 17.063], [11.528, 5.648, 17.084], [4.609, 1.657, 17.01], [6.922, 5.643, 17.072], [4.62, 4.343, 18.032], [2.259, 0.297, 17.975], [9.244, 4.345, 18.028], [6.939, 0.279, 18.027]]}, "structure_relaxed_in_r2scan": {"lattice_angstrom": [[9.227, 0.0, 0.0], [4.614, 7.991, 0.0], [-1.5, -2.056, 31.792]], "species": ["Ru", "Ru", "Ru", "Ru", "Zr", "Zr", "Zr", "Zr", "Ru", "Ru", "Ru", "Ru", "Zr", "Zr", "Zr", "C", "C", "C", "C", "Zr", "C", "Si", "Si", "C", "Si", "Si", "Si", "Si", "C", "C", "C", "C", "C", "C", "C", "C", "Si", "Si", "Si", "Si", "Si", "Si", "Si", "Si", "Si", "Si", "Si", "Si", "C", "C", "C", "C", "C", "C", "C", "C", "C", "Si", "Si", "Si", "Si", "Si", "Si", "Si", "Si", "Si", "C", "C", "C", "C", "C", "C", "C", "C", "C", "Si", "Si", "Si", "Si", "Si", "Si", "Si", "Si", "Si", "C", "C", "C", "C", "C", "C", "C", "C", "C", "Si", "Si", "Si", "Si", "Si", "Si", "Si", "Si", "Si", "C", "C", "C", "C", "C", "C", "C", "C", "C", "Si", "Si", "Si", "Si", "Si", "Si", "Si", "Si", "Si", "C", "C", "C", "C", "C", "C", "C", "C", "C", "Si", "Si", "Si", "Si", "Si", "Si", "Si", "Si", "Si", "C", "C", "C", "C", "C", "C", "C", "C", "C", "Si", "Si", "Si", "Zr", "Si", "Zr", "Zr", "Zr", "Ru", "Ru", "Ru", "Ru", "Zr", "Zr", "Zr", "Zr", "Ru", "Ru", "Ru", "Ru", "Zr", "Zr", "Zr", "Zr", "Ru", "Ru", "Ru", "Ru", "Zr", "Zr", "Zr", "Zr", "Ru", "Ru", "Ru", "Ru", "Zr", "Zr", "Zr", "Zr"], "cartesian_positions_angstrom": [[8.463, 4.989, -12.94], [3.766, 5.044, -12.915], [6.116, 1.03, -12.888], [1.494, 1.011, -12.922], [6.083, 3.7, -12.019], [10.699, 3.736, -11.888], [8.526, 7.656, -11.807], [13.033, 7.658, -11.732], [6.311, 6.163, -11.102], [3.774, 2.463, -11.134], [8.468, 2.32, -11.048], [10.752, 6.381, -10.889], [3.725, 4.999, -10.117], [6.121, 1.196, -10.06], [8.404, 4.973, -10.084], [6.656, 3.412, -9.899], [4.869, 6.892, -9.819], [3.963, 0.79, -9.797], [2.234, 3.166, -9.692], [1.604, 0.885, -10.183], [9.97, 3.131, -9.688], [6.232, 3.524, -8.064], [4.687, 6.395, -7.968], [4.605, 4.458, -7.563], [10.759, 6.248, -8.073], [4.404, 0.854, -7.932], [2.948, 3.481, -7.871], [9.345, 3.462, -7.833], [6.078, 1.748, -7.395], [7.745, 4.394, -7.329], [9.228, 7.112, -7.267], [12.31, 7.1, -7.292], [9.201, 1.755, -7.148], [3.048, 1.801, -7.117], [6.179, 7.062, -7.12], [10.766, 4.485, -7.219], [7.726, 0.879, -7.89], [7.675, 6.246, -7.862], [1.529, 0.852, -7.654], [6.128, 1.76, -5.424], [7.712, 4.43, -5.389], [9.234, 7.104, -5.366], [9.207, 1.772, -5.289], [10.765, 4.467, -5.344], [12.296, 7.1, -5.381], [3.08, 1.788, -5.279], [4.608, 4.447, -5.437], [6.16, 7.077, -5.282], [7.663, 0.883, -4.732], [9.234, 3.556, -4.714], [10.765, 6.228, -4.725], [1.533, 0.882, -4.69], [3.083, 3.575, -4.731], [4.601, 6.201, -4.738], [4.617, 0.885, -4.72], [6.147, 3.55, -4.807], [7.708, 6.197, -4.717], [7.69, 0.888, -2.832], [9.227, 3.552, -2.832], [10.765, 6.215, -2.832], [1.538, 0.888, -2.832], [3.076, 3.552, -2.832], [4.614, 6.215, -2.832], [4.614, 0.888, -2.832], [6.152, 3.552, -2.832], [7.69, 6.215, -2.832], [0.0, 0.0, -2.209], [1.538, 2.664, -2.209], [3.076, 5.327, -2.209], [3.076, 0.0, -2.209], [4.614, 2.664, -2.209], [6.152, 5.327, -2.209], [6.152, 0.0, -2.209], [7.69, 2.664, -2.209], [9.227, 5.327, -2.209], [0.0, 0.0, -0.315], [1.538, 2.664, -0.315], [3.076, 5.327, -0.315], [3.076, 0.0, -0.315], [4.614, 2.664, -0.315], [6.152, 5.327, -0.315], [6.152, 0.0, -0.315], [7.69, 2.664, -0.315], [9.227, 5.327, -0.315], [7.69, 0.888, 0.315], [9.227, 3.552, 0.315], [10.765, 6.215, 0.315], [1.538, 0.888, 0.315], [3.076, 3.552, 0.315], [4.614, 6.215, 0.315], [4.614, 0.888, 0.315], [6.152, 3.552, 0.315], [7.69, 6.215, 0.315], [7.69, 0.888, 2.203], [9.227, 3.552, 2.203], [10.765, 6.215, 2.203], [1.538, 0.888, 2.203], [3.076, 3.552, 2.203], [4.614, 6.215, 2.203], [4.614, 0.888, 2.203], [6.152, 3.552, 2.203], [7.69, 6.215, 2.203], [6.152, 1.776, 2.826], [7.69, 4.44, 2.826], [9.227, 7.103, 2.826], [9.227, 1.776, 2.826], [10.765, 4.44, 2.826], [12.303, 7.103, 2.826], [3.076, 1.776, 2.826], [4.614, 4.44, 2.826], [6.152, 7.103, 2.826], [6.168, 1.77, 4.715], [7.702, 4.441, 4.729], [9.227, 7.097, 4.721], [9.227, 1.771, 4.763], [10.752, 4.441, 4.729], [12.294, 7.114, 4.732], [3.059, 1.77, 4.715], [4.613, 4.44, 4.709], [6.16, 7.115, 4.732], [7.683, 0.886, 5.397], [9.227, 3.557, 5.396], [10.754, 6.214, 5.373], [1.543, 0.886, 5.397], [3.066, 3.549, 5.306], [4.613, 6.223, 5.31], [4.613, 0.89, 5.301], [6.16, 3.549, 5.305], [7.699, 6.214, 5.37], [4.613, 6.252, 7.176], [6.19, 3.535, 7.173], [3.036, 3.537, 7.174], [4.612, 0.898, 7.162], [7.695, 6.245, 7.284], [10.755, 6.245, 7.288], [9.225, 3.524, 7.337], [1.557, 0.888, 7.354], [7.668, 0.887, 7.355], [4.612, 2.684, 7.719], [6.134, 5.32, 7.753], [3.091, 5.322, 7.756], [1.558, 2.678, 7.926], [7.666, 2.676, 7.926], [6.096, 0.015, 7.909], [4.612, 7.971, 7.912], [3.127, 0.014, 7.909], [9.223, 5.336, 7.969], [4.611, 2.95, 9.562], [5.866, 5.11, 9.58], [3.369, 5.119, 9.583], [9.227, 7.748, 9.702], [9.21, 5.072, 9.912], [4.638, 7.515, 10.125], [7.346, 2.766, 10.207], [1.87, 2.796, 10.201], [7.126, 5.678, 11.418], [11.315, 5.658, 11.409], [4.612, 1.659, 11.485], [9.224, 1.596, 11.65], [4.614, 4.354, 12.107], [6.851, 0.269, 12.276], [2.376, 0.278, 12.279], [9.219, 4.251, 12.456], [4.618, 6.933, 13.251], [6.917, 2.953, 13.314], [2.312, 2.962, 13.315], [9.234, 6.964, 13.317], [9.228, 1.58, 14.282], [11.565, 5.614, 14.178], [4.617, 1.674, 14.203], [6.889, 5.623, 14.183], [2.305, 0.284, 15.138], [4.615, 4.304, 15.108], [6.921, 0.286, 15.142], [9.228, 4.29, 15.188], [6.923, 2.971, 16.09], [9.233, 6.962, 16.058], [2.319, 2.973, 16.087], [4.603, 6.921, 16.087], [9.229, 1.623, 17.022], [11.53, 5.624, 17.037], [4.61, 1.629, 16.979], [6.944, 5.61, 17.03], [4.63, 4.325, 18.006], [2.285, 0.267, 17.97], [9.255, 4.316, 17.978], [6.924, 0.27, 17.989]]}}], "notes_on_the_results": {"notes": ["the search could add or remove atoms at the chemical potentials given, as if from a reservoir, and the interface energy includes what that gained; had the two crystals been their only source, with pure elements left over, the same cells would give 2.54 J/m², or less if those elements reacted in turn"]}, "run_times": ["structure search with the learned potential PET-MAD, 2 runs (158 to 187 atoms): 819 to 1,006 s each on 16 vCPUs (AMD EPYC).", "r²SCAN relaxation in our DFT code, 2 runs (158 to 187 atoms): 269 to 374 s each on 16 vCPUs (Intel Xeon).", "r²SCAN single point in our DFT code (158 atoms): 420 s on 16 vCPUs (AMD EPYC).", "r²SCAN single point in our DFT code (187 atoms): 187 s on 16 vCPUs (AMD EPYC)."]}